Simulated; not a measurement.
{"formula": "HoAg2In", "space_group": "Fm-3m", "property": "optical response and colour of a metal", "method": {"name": "r²SCAN", "program": "our DFT code", "known_error": "In our tests on 21 metals, its reflectance near 633 nm missed the measured one by 4 percentage points in the median, but by 19 to 28 in copper, TiN and AuAl₂, and in an earlier test by 38 in VN."}, "notes": ["The spectrum is that of independent particles, without local fields or spin–orbit coupling. The free electrons' damping isn't calculated, but taken as 0.1 eV. The transitions between bands are smeared by 0.1 eV, and their lifetimes, which would smooth peaks and dips, are left out.", "A reflectance is a flat surface's at normal incidence, and the colour is that of its mirror reflection in daylight. They and ε are means over polarisations. The film is free-standing and has that mean ε, and the sunlight is AM1.5G. The sphere is far smaller than the wavelength, and a value for a range is a mean over photon energy.", "r²SCAN puts the filled d bands of Ag too high, so any transitions from them begin too low, in a true metal by some tenths of an eV. The 4f electrons of Ho are held in the core, so every transition from or to them is missing.", "The lowest plasmon is taken as the first energy at which ε₁ rises through zero with an ε₂ under 2, or under 5 if that zero is sharp. The strongest peak of energy loss can lie far higher. Over 8 eV ε₁ often grazes zero, so the plasmon can be many eV wide, and another zero could have counted. Its energy hasn't been tested against measurement.", "The remaining notes are on the crystal's structure and ground state.", "Ho is calculated as trivalent, with its 4f electrons held in the core, so their moment and levels are left out. Its PAW file is pslibrary's, regenerated with an added f projector that was set by agreement with VASP."], "values": {"unscreened_plasma_energy_of_free_electrons_eV": 4.99, "lowest_plasmon_eV": 11.85, "interband_onset_eV": null, "reflectance_percent": {"450 nm": 51, "550 nm": 61, "633 nm": 56, "650 nm": 55}, "permittivity_at_633_nm": {"ε1": 0.41, "ε2": 23}, "interband_ε2": {"0.5 eV": 17, "0.75 eV": 12, "1 eV": 23, "1.25 eV": 24, "1.5 eV": 20, "2 eV": 23, "3 eV": 11, "5 eV": 7.0}, "colour_CIELAB": {"L*": 81, "a*": -4, "b*": 8, "C*": 9}, "sunlight_absorbed_by_an_opaque_piece_percent": 43, "daylight_through_a_10_nm_film_percent": 24, "absorption_of_a_small_sphere_in_water_um2_per_um3": {"400 to 700 nm": 18, "700 to 1350 nm": 6.1}, "mean_interband_ε2_from_800_to_2500_nm": 19}, "structure": {"cell": {"a": 6.911}, "sites": [["Ho", "4a", 0, 0, 0], ["Ag", "8c", 0.25, 0.25, 0.25], ["In", "4b", 0.5, 0.5, 0.5]], "relaxed_in": "r²SCAN", "starting_structure": "a measured one from the Crystallography Open Database"}, "ground_state": {"method": "r²SCAN", "program": "our DFT code", "energy_above_hull_meV_per_atom": 0, "magnetic_order_without_4f_moments": "none"}, "notes_on_the_results": {"notes": ["The mean ε₁ first rises through zero at 0.97 eV, but with an ε₂ of 25 that is too damped to count as a plasmon. The lowest zero that is sharp, or has little loss, is the plasmon at 11.85 eV.", "Up to 8 eV, the mean ε₂ of the transitions between bands has a local peak of 25 at 1.2 eV. It is already over 1 at 0.3 eV, the lowest energy that is looked at, so no onset is given. A clear window, in which it stays under 1 just above the plasmon, is looked for only where the plasmon lies under 5 eV.", "Between 0.5 and 5 eV, a small sphere of it in water absorbs with its most prominent peak at 4.13 eV, where its cross-section for each volume is 53 μm² per μm³ and ε is −1.7 + 8.0i. By 5 eV that cross-section has risen further, to 74. The sphere's plasmon needs ε₁ near −3.5 and a small ε₂."]}, "run_times": {"this_property": ["Our DFT code, r²SCAN single point with independent-particle optics (4 atoms, 9×9×9 k-mesh, 30 empty bands): 57 s on 4 vCPUs (AMD EPYC)."]}}